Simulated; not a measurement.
{"formula": "ZrTiGa2", "space_group": "P4/mmm", "property": "orbital make-up of the electronic states", "method": {"name": "r²SCAN, with Löwdin's projections of the states", "program": "our DFT code", "known_error": "In our tests on 61 crystals, our DFT code and VASP agreed within 0.05 eV on a centre and 1 point on a share nine times in ten, but another choice of orbitals often changes a share by 10 to 60% of itself, and typically moves a centre by 0.1 eV, or by 0.3 for an early metal's d and 0.7 for a metal's p."}, "notes": ["Our DFT code projects the states on free atoms' orbitals, made orthogonal by Löwdin's method, and our own script averages over energy, so counts and shares are approximate.", "A shell's centre is the mean energy of the middle 80% of its filled states, over all its element's atoms, and its marks are the means around their 10% and 90% points. Its count includes its share of the bonds, so a formally empty shell has one too.", "Energies are from the Fermi level, and states are counted down to −17 eV. A shell may have gaps between its marks, so its centre is a mean and needn't be a level. Weight in a distant band can pull a mark far out, and the centre too.", "Densities of states are of both spins, and are converged to about 5%, except beside narrow peaks and in dips. Those at the Fermi level are averaged over about 0.1 eV, so beside a steep edge they take in its tail.", "The rest of the states lies in shells that aren't named, such as most elements' outer s, or in no orbital, as between the atoms. Most metals' empty p shells aren't projected on, so their neighbours' counts and shares take in part of that weight.", "The remaining notes are on the crystal's structure and ground state.", "r²SCAN can give a metal moments that are too large, or that the real one lacks, and can choose the wrong order."], "caution": "The crystal's structure or ground state is in some doubt; see the notes after the results.", "values": {"filled_shells": {"Zr 4d": {"electrons_per_atom": 3.3, "centre_eV": -2.11, "lower_mark_eV": -5.8, "upper_mark_eV": -0.5}, "Ti 3d": {"electrons_per_atom": 2.8, "centre_eV": -1.54, "lower_mark_eV": -4.3, "upper_mark_eV": -0.3}, "Ga 4s": {"electrons_per_atom": 1.1, "centre_eV": -6.88, "lower_mark_eV": -9.1, "upper_mark_eV": -3.5}, "Ga 4p": {"electrons_per_atom": 2.3, "centre_eV": -3.04, "lower_mark_eV": -7.2, "upper_mark_eV": -1.0}}, "states_at_the_fermi_level_per_eV_per_atom": 0.51, "mean_states_per_eV_per_atom_in_ranges_from_the_fermi_level": {"−1.5 to 0 eV": 0.62, "−0.3 to 0 eV": 0.47, "0 to 0.3 eV": 0.55, "0 to 1.5 eV": 0.67}, "shares_at_the_fermi_level_percent": {"Ti 3d": 43, "Zr 4d": 34, "Ga 4p": 16, "Ga 4s": 3, "the rest": 5}, "states_at_the_fermi_level_per_eV_per_atom_of_its_element": {"Zr 4d": 0.68, "Ti 3d": 0.87, "Ga 4s": 0.027, "Ga 4p": 0.16}}, "structure": {"cell": {"a": 4.116, "c": 4.064}, "sites": [["Zr", "1a", 0, 0, 0], ["Ti", "1c", 0.5, 0.5, 0], ["Ga", "2e", 0, 0.5, 0.5]], "relaxed_in": "r²SCAN", "starting_structure": "a calculated one from the Alexandria database"}, "ground_state": {"method": "r²SCAN", "program": "our DFT code", "energy_above_hull_meV_per_atom": 88, "magnetic_order": "antiferromagnetic"}, "notes_on_the_results": {"notes": ["Within 1.5 eV of the Fermi level the density of states, per eV and atom and averaged over about 0.1 eV, is highest (0.88) at +1.45 eV. Within 1.5 eV of the Fermi level it is lowest (0.46) at −0.20 eV.", "The remaining notes are on the crystal's structure and ground state.", "In its magnetic order, a distortion strains the crystal by up to 0.4%, which is averaged out in the structure that is given."]}, "run_times": {"this_property": ["Our DFT code, r²SCAN single point with density of states (8 atoms, 324 k-points, 2,304-point k-mesh for the density of states, spin-polarised): 49 s on 16 vCPUs (AMD EPYC)."]}}